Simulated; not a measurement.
{"formula": "Sr2Al2O5", "space_group": "Ima2", "property": "surface energy and band edges", "of": {"face": "(4 1 1)", "terminations": ["2 O (out of 3 O), with O at 0.23 Å beneath it as cut", "O (out of 3 O), with 2 O at 0.10 Å beneath it as cut"]}, "method": {"name": "r²SCAN on a slab", "program": "dft"}, "notes": ["The cut shares one plane's atoms unevenly between the two sides, and a face that ends in a whole plane can have very different values.", "The cut breaks 19.2 Sr–O (2.48 to 2.83 Å) and 8.4 Al–O (1.76 to 2.12 Å) bonds per nm², for the two new faces together.", "The slab's two sides differ, so its energy and stress are their means, and any pair of numbers is in the order of the terminations.", "The slab is bare and stoichiometric. A learned potential (PET-OMat) chose its cut.", "The remaining notes are on the crystal's structure and ground state.", "The gap in r²SCAN is typically 20 to 30% too narrow, by our tests."], "caution": "Some of these results are doubtful; see the notes after them.", "structure": {"cell": {"a": 14.867, "b": 5.547, "c": 5.423}, "sites": [["Sr", "8c", 0.1116, 0.0122, 0], ["Al", "4a", 0, 0, 0.4963], ["Al", "4b", 0.25, 0.572, 0.0237], ["O", "4b", 0.25, 0.6739, 0.33], ["O", "8c", 0.0072, 0.7478, 0.2474], ["O", "8c", 0.1414, 0.0489, 0.4858]], "relaxed_in": "r²SCAN", "starting_structure": "a calculated one from the Alexandria database", "slab": {"atoms": 108, "thickness_A": 16.1, "surface_cell": {"a": 7.76, "b": 11.36, "gamma": 71.0}}}, "values": {"mean_surface_energy_J_per_m2": null, "ionisation_energy_eV": null, "electron_affinity_eV": null}, "ground_state": {"method": "r²SCAN", "program": "dft", "energy_above_hull_meV_per_atom": 52, "magnetic_order": "none"}, "notes_on_the_results": {"notes": ["As cut, the slab has an electric field inside, from a polar cut or from charge that passes between its sides, and it wasn't relaxed. Another termination of this face needn't have one. Such a field tilts a slab's levels, and makes its energy depend on its thickness. So its figures are unreliable, and none is given as a value."], "on_the_method": {"known_error": "None applies, since it gives no value."}}, "run_times": {"this_property": ["The learned potential PET-OMat, first guess at the structure, which DFT may not use (18 atoms): 10 s on 4 vCPUs (AMD EPYC).", "The learned potential PET-OMat, screening and relaxations of candidate slabs, 5 runs (at most 128 atoms): from 1.7 min (1 face) to 7.9 min (12 faces) on 16 vCPUs, summing to 18 min.", "r²SCAN single point, 18 runs: from 20 s (72 atoms, 4 k-points, cell with vacuum) to 5.1 min (36 atoms, 455 k-points) on 16 vCPUs, summing to 37 min.", "r²SCAN single point, 3 runs (18 atoms): from 15 s (4×4×4 k-mesh) to 24 s (60 k-points) on 4 vCPUs (AMD EPYC), summing to 58 s.", "r²SCAN single point, 3 runs: from 21 s (36 atoms, 30 k-points) to 2.7 min (18 atoms, 900 k-points) on 4 vCPUs (Intel Xeon), summing to 3.5 min.", "r²SCAN single point (72 atoms, 6 k-points, cell with vacuum): 29 s on 16 vCPUs (AMD EPYC).", "r²SCAN relaxation in a fixed cell (72 atoms, 4 k-points, cell with vacuum, 6 steps): 86 s on 4 vCPUs (Intel Xeon 6975P-C).", "r²SCAN relaxation in a fixed cell (108 atoms, 4 k-points, cell with vacuum, 8 steps): 2.5 min on 16 vCPUs (Intel Xeon).", "r²SCAN single point with band energies (108 atoms, 6 k-points, bands at 17 k-points, cell with vacuum): 1.9 min on 16 vCPUs (AMD EPYC).", "r²SCAN single point with band energies, 2 runs (18 atoms, 32 k-points, bands at 1 k-point): 8 to 12 s each on 4 vCPUs (AMD EPYC).", "HSE06 single point (18 atoms, 32 k-points): 20 s on 16 vCPUs (Intel Xeon).", "HSE06 single point (72 atoms, 4 k-points, cell with vacuum): 69 s on 16 vCPUs (AMD EPYC).", "Together these used 17 vCPU-hours.", "These runs were for 6 cuts of its faces together."]}}